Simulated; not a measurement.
{"material": "amorphous SiO₂/largely crystalline HfO₂ with an oxide layer of 75% Ti and 25% Yb", "family": "dipole layers between amorphous silica and largely crystalline hafnia", "design": {"dopant": "Ti", "codopant": "Yb", "share": 25}, "added_cations_1e14_per_cm2": {"Ti": 5.44, "Yb": 1.81}, "method": "Learned potentials made this structure. NEP89 quenched the two films, and PET-MAD relaxed them, and then, with every mass set to 25 u, melted the middle of the stack at 5000 K, held it at 3200 K for 4.5 ps, cooled it to 1400 K in 9 ps and then to 100 K, and relaxed it. r²SCAN in VASP at 420 eV (PAW, Γ point, dipole correction) then relaxed it for up to 12 steps, towards 0.12 eV/Å. Atoms tagged 0 stayed where the potentials put them, and those tagged 2 moved as one body. A threshold shift is the vacuum step of a blank, which is the same stack with a layer of HfO₂, less this stack's. The learned potential is poor for open 4f shells, so it melted Lu in place of Yb, and only the DFT relaxation tells the two apart. There Yb is trivalent, with its 4f electrons held in the core, so their levels are left out of the gap. Our DFT code has no PAW file of Eu, Gd or Yb with 4f in the core, so VASP calculated these cells. The undoped ones are our DFT code's.", "check_against_measurements": "This method missed its check: for six elements, differences between mean shifts were 0.32 V off, where 0.25 was allowed and predicting no change gives 0.44. That supports a large change's direction, and not its size. The other quantities are unchecked. Measured with Ti alone, in other stacks: about +0.25 V for 1 nm of its oxide (Maeng et al., Applied Physics Letters 96, 082905, 2010). No measured shift was compared for Yb.", "limits": "There is no silicon channel, gate metal or fixed charge, and the layer was put at the interface by hand. The potentials have no explicit long-range electrostatics. PET-MAD's energies favour large dipoles more than r²SCAN's do, so it probably exaggerates differences between layers. The slab's free faces can set its gap. The melt's height is fixed by an assumed volume for each oxide, which the added thickness mostly repeats.", "note": "This is one small glass. Its step scatters from glass to glass by 0.6 to 1.2 V, depending on the layer, so only the mean of many is a prediction. A state's shares are of its weight inside VASP's PAW spheres, and another division would give other shares.", "zero_of_the_shifts": "The blank only adds HfO₂ to HfO₂, which should shift nothing, yet its vacuum step lies 0.26 ± 0.05 V from that of the stack with no layer, for an unknown cause. So the zero of these shifts is unsure by about that much, and those from the blank were mostly more negative than the measured ones. This layer's mean shift is negative from the blank and positive from the stack with no layer, so the calculation doesn't show which way it moves a threshold.", "threshold_shift_of_all_cells_V": {"mean": -0.087, "standard_error": 0.07, "cells": 126, "mean_from_the_stack_with_no_layer": 0.182}, "r2SCAN": {"vacuum_step_hafnia_less_silica_eV": -1.208, "slab_gap_eV": 2.916, "highest_filled_state_shares": {"O": 0.94, "Si": 0.01, "Hf": 0.02, "Yb": 0.03, "Ti": 0.01}, "lowest_empty_state_shares": {"O": 0.09, "Si": 0.0, "Hf": 0.01, "Yb": 0.0, "Ti": 0.9}, "threshold_shift_V": 0.232, "largest_force_left_eV_per_angstrom": 0.675, "dopants": {"Ti": {"effective_coordination_number": 4.72, "oxygen_bond_angstrom": 1.899, "share_of_its_oxygens_on_Si": 0.19, "share_of_its_oxygens_on_Hf": 0.62}, "Yb": {"effective_coordination_number": 5.06, "oxygen_bond_angstrom": 2.192, "share_of_its_oxygens_on_Si": 0.5, "share_of_its_oxygens_on_Hf": 0.5}}, "Si_O_Si_bridges": 44, "oxygens_on_one_Si": 8, "O_O_bonds": 0}, "structure_from_the_learned_potentials": {"cell_angstrom": [10.5, 10.5, 29.0], "elements": "O O O O O O Si O Si Si Si O O O O O Si Si Si O O O O O O Si Si Si O O O Si O O O O Si O O O O Si O O O O Si Si O O Si Si O O Si O O O O O Si Si Si Si O O O Si O O O Si O O Hf O O Hf O Hf O O O Hf O Hf O O O O Hf O Hf Hf Hf Hf O O O O O O Hf O O O Hf O Hf O O O O Hf O O Hf Hf O O O Hf O O Hf O Hf O O O Hf Hf O O O Hf Hf O O O O Hf O O O O O O O O O Yb Yb Ti O O O Ti O Ti O Ti O O Ti O Ti", "tags": "10111001101101000101001001100010000101111001000010001111001111100101010121112212222122111221211121121122211112112222121221122112211122122111222111111111111111111111111", "positions_angstrom": [[8.026, 2.35, 10.195], [5.072, 6.774, 6.523], [5.67, 5.766, 10.179], [7.557, 4.788, 11.415], [1.564, 8.092, 11.85], [7.881, 7.636, 6.186], [1.552, 8.604, 6.528], [6.115, 8.912, 10.821], [4.19, 5.408, 9.812], [4.148, 9.952, 6.361], [8.772, 9.376, 13.69], [3.476, 6.558, 10.815], [2.979, 3.093, 6.43], [4.823, 4.268, 13.055], [3.766, 5.393, 8.253], [9.77, 1.144, 8.618], [4.413, 2.364, 6.662], [6.045, 9.541, 12.328], [8.202, 1.289, 9.021], [3.681, 4.023, 10.537], [1.189, 4.68, 8.012], [5.832, 3.13, 6.354], [1.972, 0.05, 12.289], [2.469, 7.542, 7.393], [9.342, 5.638, 5.465], [1.91, 6.654, 11.244], [3.429, 0.651, 11.923], [9.357, 4.074, 5.911], [6.7, 7.83, 8.377], [0.802, 9.751, 7.392], [1.186, 6.594, 9.804], [0.252, 5.694, 8.873], [4.373, 0.968, 5.813], [9.897, 6.681, 7.872], [2.63, 5.498, 5.93], [8.195, 7.38, 10.494], [3.447, 0.871, 8.815], [7.484, 10.026, 12.885], [0.608, 9.937, 10.095], [5.807, 2.713, 11.281], [1.442, 5.441, 12.217], [7.42, 2.819, 6.634], [1.883, 1.278, 8.632], [0.633, 6.337, 14.618], [0.444, 3.66, 5.823], [4.423, 2.023, 8.25], [1.805, 4.212, 6.555], [0.62, 0.262, 8.631], [8.329, 8.034, 14.483], [3.784, 10.035, 7.953], [9.432, 7.019, 6.332], [6.34, 7.835, 6.8], [3.38, 2.196, 12.379], [9.64, 5.11, 9.91], [7.286, 8.593, 9.715], [10.487, 3.902, 13.936], [8.34, 2.939, 5.225], [7.462, 1.465, 7.567], [9.293, 10.344, 14.917], [3.714, 0.528, 10.344], [4.404, 3.305, 11.809], [8.711, 5.878, 11.006], [0.23, 5.421, 13.309], [3.541, 6.37, 6.978], [8.438, 3.956, 7.309], [7.855, 10.127, 9.414], [2.795, 9.296, 5.655], [7.37, 3.118, 11.509], [5.598, 9.187, 6.236], [9.991, 9.441, 12.576], [0.24, 7.899, 5.789], [0.846, 9.529, 11.668], [7.814, 3.193, 21.756], [8.524, 1.451, 20.077], [10.233, 5.095, 18.35], [2.484, 4.18, 15.053], [7.814, 10.194, 21.757], [3.976, 1.439, 22.254], [3.946, 1.047, 16.065], [1.31, 6.688, 23.349], [7.858, 1.441, 23.714], [10.342, 6.69, 21.955], [10.342, 3.19, 21.957], [7.837, 3.362, 19.637], [2.605, 4.939, 23.725], [1.311, 3.188, 23.349], [6.209, 2.978, 18.603], [9.084, 10.044, 17.927], [6.766, 1.919, 15.975], [7.858, 4.94, 23.712], [6.565, 3.188, 23.343], [1.249, 6.669, 17.705], [9.228, 4.939, 22.241], [7.689, 6.752, 19.569], [4.287, 7.931, 14.72], [5.106, 8.46, 18.237], [0.164, 1.439, 23.77], [3.685, 6.486, 13.478], [6.127, 0.023, 18.326], [5.418, 1.438, 23.775], [9.23, 6.93, 18.076], [3.738, 3.205, 18.099], [1.311, 10.188, 23.35], [0.164, 4.94, 23.771], [2.564, 6.692, 21.768], [3.769, 4.922, 20.103], [7.31, 6.802, 15.774], [6.549, 5.086, 19.826], [2.525, 2.999, 19.61], [10.34, 10.188, 21.958], [8.254, 5.164, 15.675], [3.748, 1.354, 20.178], [5.089, 10.188, 21.962], [6.565, 6.687, 23.343], [2.605, 1.442, 23.726], [5.418, 8.437, 23.774], [2.519, 6.654, 19.59], [9.228, 1.439, 22.242], [1.414, 1.369, 19.14], [2.563, 3.193, 21.766], [7.815, 6.692, 21.756], [5.095, 4.813, 18.381], [2.837, 9.236, 14.94], [2.606, 8.441, 23.723], [3.977, 8.438, 22.252], [6.581, 6.6, 17.78], [5.426, 1.665, 17.258], [5.418, 4.938, 23.774], [7.857, 8.44, 23.711], [9.077, 5.119, 20.124], [2.502, 10.264, 19.665], [7.767, 10.161, 19.537], [0.164, 8.437, 23.771], [5.089, 3.188, 21.962], [1.317, 1.216, 15.715], [6.565, 10.187, 23.344], [9.228, 8.438, 22.241], [5.544, 8.402, 16.256], [6.523, 8.42, 19.699], [3.725, 8.44, 20.115], [5.089, 6.688, 21.96], [3.976, 4.938, 22.253], [2.563, 10.195, 21.767], [4.053, 6.666, 18.328], [4.785, 0.03, 12.572], [3.413, 9.727, 17.911], [9.037, 3.57, 18.125], [9.488, 6.051, 12.449], [0.785, 9.563, 17.019], [1.309, 4.782, 19.543], [5.877, 6.186, 14.582], [8.063, 3.188, 14.979], [5.436, 6.295, 12.253], [2.617, 10.406, 16.251], [5.608, 8.257, 13.189], [7.902, 2.729, 12.942], [0.747, 4.291, 16.737], [4.247, 4.954, 14.823], [1.184, 8.517, 19.563], [0.894, 3.053, 15.361], [3.392, 6.433, 15.897], [1.685, 5.85, 16.012], [9.726, 2.261, 15.973], [9.056, 8.535, 20.023], [10.041, 0.45, 16.387], [5.115, 4.378, 16.292], [10.334, 8.518, 18.34]]}, "structure_after_r2SCAN": {"cell_angstrom": [10.5, 10.5, 29.0], "elements": "O O O O O O Si O Si Si Si O O O O O Si Si Si O O O O O O Si Si Si O O O Si O O O O Si O O O O Si O O O O Si Si O O Si Si O O Si O O O O O Si Si Si Si O O O Si O O O Si O O Hf O O Hf O Hf O O O Hf O Hf O O O O Hf O Hf Hf Hf Hf O O O O O O Hf O O O Hf O Hf O O O O Hf O O Hf Hf O O O Hf O O Hf O Hf O O O Hf Hf O O O Hf Hf O O O O Hf O O O O O O O O O Yb Yb Ti O O O Ti O Ti O Ti O O Ti O Ti", "tags": "10111001101101000101001001100010000101111001000010001111001111100101010121112212222122111221211121121122211112112222121221122112211122122111222111111111111111111111111", "positions_angstrom": [[8.07, 2.36, 10.19], [5.072, 6.774, 6.523], [5.736, 5.775, 10.083], [7.59, 4.84, 11.398], [1.667, 8.177, 11.775], [7.881, 7.636, 6.186], [1.552, 8.604, 6.528], [6.057, 8.898, 10.789], [4.24, 5.428, 9.777], [4.148, 9.952, 6.361], [8.803, 9.649, 13.525], [3.546, 6.619, 10.73], [2.979, 3.093, 6.43], [4.916, 4.421, 12.901], [3.766, 5.393, 8.253], [9.77, 1.144, 8.618], [4.413, 2.364, 6.662], [6.074, 9.642, 12.259], [8.202, 1.289, 9.021], [3.721, 4.048, 10.478], [1.189, 4.68, 8.012], [5.832, 3.13, 6.354], [1.991, 0.154, 12.255], [2.469, 7.542, 7.393], [9.342, 5.638, 5.465], [1.98, 6.742, 11.147], [3.455, 0.733, 11.912], [9.357, 4.074, 5.911], [6.7, 7.83, 8.377], [0.802, 9.751, 7.392], [1.197, 6.646, 9.745], [0.252, 5.694, 8.873], [4.373, 0.968, 5.813], [9.897, 6.681, 7.872], [2.63, 5.498, 5.93], [8.16, 7.421, 10.476], [3.447, 0.871, 8.815], [7.528, 10.202, 12.641], [0.644, 9.934, 10.055], [5.867, 2.741, 11.248], [1.508, 5.526, 12.109], [7.42, 2.819, 6.634], [1.883, 1.278, 8.632], [0.773, 6.6, 14.419], [0.444, 3.66, 5.823], [4.423, 2.023, 8.25], [1.805, 4.212, 6.555], [0.62, 0.262, 8.631], [8.4, 8.36, 14.396], [3.784, 10.035, 7.953], [9.432, 7.019, 6.332], [6.34, 7.835, 6.8], [3.457, 2.281, 12.356], [9.648, 5.125, 9.908], [7.26, 8.614, 9.699], [10.508, 4.117, 13.799], [8.34, 2.939, 5.225], [7.462, 1.465, 7.567], [9.255, 10.785, 14.598], [3.742, 0.566, 10.34], [4.473, 3.373, 11.745], [8.718, 5.937, 10.967], [0.294, 5.624, 13.191], [3.541, 6.37, 6.978], [8.438, 3.956, 7.309], [7.822, 10.148, 9.419], [2.795, 9.296, 5.655], [7.426, 3.165, 11.482], [5.598, 9.187, 6.236], [10.043, 9.534, 12.469], [0.24, 7.899, 5.789], [0.914, 9.598, 11.623], [7.707, 3.725, 21.389], [8.432, 1.95, 19.715], [10.11, 5.55, 17.942], [2.563, 4.397, 14.822], [7.706, 10.726, 21.39], [3.868, 1.971, 21.886], [4.025, 1.396, 15.664], [1.203, 7.22, 22.982], [7.75, 1.973, 23.347], [10.235, 7.222, 21.588], [10.234, 3.722, 21.59], [7.706, 3.839, 19.302], [2.498, 5.471, 23.358], [1.203, 3.72, 22.982], [6.035, 3.431, 18.385], [9.009, 10.482, 17.602], [7.011, 2.111, 15.871], [7.75, 5.473, 23.345], [6.457, 3.72, 22.976], [1.27, 7.092, 17.375], [9.12, 5.471, 21.874], [7.571, 7.146, 19.238], [4.432, 8.066, 14.697], [4.953, 9.148, 18.048], [0.057, 1.971, 23.402], [3.817, 6.65, 13.399], [6.002, 0.556, 18.109], [5.311, 1.97, 23.408], [9.129, 7.404, 17.671], [3.53, 3.851, 17.759], [1.203, 10.72, 22.982], [0.056, 5.472, 23.404], [2.457, 7.224, 21.4], [3.638, 5.436, 19.776], [7.486, 7.04, 15.642], [6.389, 5.548, 19.659], [2.36, 3.562, 19.266], [10.233, 10.72, 21.591], [8.607, 5.532, 15.476], [3.579, 1.904, 19.822], [4.981, 10.721, 21.595], [6.457, 7.22, 22.975], [2.498, 1.974, 23.359], [5.31, 8.97, 23.407], [2.455, 7.157, 19.252], [9.12, 1.971, 21.874], [1.245, 1.918, 18.795], [2.455, 3.725, 21.399], [7.708, 7.225, 21.389], [5.026, 5.292, 18.118], [2.981, 9.371, 14.816], [2.498, 8.973, 23.356], [3.87, 8.97, 21.885], [6.658, 6.552, 17.463], [5.418, 2.239, 16.859], [5.31, 5.47, 23.407], [7.749, 8.972, 23.344], [8.977, 5.615, 19.745], [2.328, 10.852, 19.344], [7.692, 10.656, 19.187], [0.056, 8.97, 23.404], [4.981, 3.721, 21.595], [1.348, 1.489, 15.265], [6.457, 10.72, 22.976], [9.121, 8.971, 21.874], [5.604, 8.671, 16.213], [6.494, 8.852, 19.27], [3.633, 9.042, 19.786], [4.982, 7.22, 21.593], [3.868, 5.47, 21.886], [2.455, 10.727, 21.4], [4.086, 7.243, 18.138], [4.8, 0.088, 12.547], [3.282, 10.336, 17.632], [8.866, 4.074, 17.761], [9.532, 6.226, 12.358], [0.754, 9.96, 16.72], [1.155, 5.311, 19.213], [6.03, 6.31, 14.52], [8.224, 3.506, 14.888], [5.544, 6.461, 12.141], [2.661, 10.772, 15.88], [5.764, 8.385, 13.199], [7.967, 2.825, 12.92], [0.833, 4.644, 16.552], [4.361, 5.089, 14.637], [1.118, 8.992, 19.237], [1.018, 3.334, 15.17], [3.627, 6.5, 15.851], [1.807, 6.122, 15.835], [9.863, 2.612, 15.916], [8.979, 9.012, 19.683], [10.022, 0.797, 16.104], [5.255, 4.3, 16.013], [10.239, 8.966, 18.042]]}, "run_times": ["melt and quench of 2 cells with the learned potential PET-MAD, 64 runs (167 atoms): 2,597 to 5,814 s each on 4 vCPUs (AMD EPYC, Intel Xeon).", "r²SCAN relaxation in VASP, 128 runs (167 atoms): 1,083 to 16,173 s each on 16 vCPUs (AMD EPYC, Intel Xeon).", "HSE06 single point in VASP, 4 runs (167 atoms): 1,856 to 2,210 s each on 16 vCPUs (AMD EPYC, Intel Xeon)."]}